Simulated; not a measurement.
{"formula": "Ti8BiSb2", "space_group": "C2/m", "property": "magnetic moments under pressure", "method": {"name": "r²SCAN, from cells of slightly less and more volume with the shape and atoms relaxed, at 0 K", "program": "dft", "known_error": "In our tests of r²SCAN on three strongly magnetic metals, the net moment's fall with pressure was within 12% of the measured one in two of them, but three times too small in YFe₂, and in 29 crystals whose d ln m/d ln V was 1 or more, another meta-GGA found no magnetic order in half, and typically differed by a factor of two in the rest."}, "notes": ["The values leave out spin–orbit coupling.", "The remaining notes are on the crystal's structure and ground state.", "r²SCAN can give a metal moments that are too large, or that the real one lacks, and can choose the wrong order."], "caution": "The crystal's structure or ground state is in some doubt; see the notes after the results.", "values": {"log_moment_slope_with_log_volume": 2.72, "hydrostatic_bulk_modulus_GPa": 100}, "structure": {"cell": {"a": 16.258, "b": 3.82, "c": 7.162, "beta": 110.89}, "sites": [["Ti", "4i", 0.0791, 0, 0.4576], ["Ti", "4i", 0.1777, 0, 0.928], ["Ti", "4i", 0.351, 0, 0.7774], ["Ti", "4i", 0.4558, 0, 0.2587], ["Bi", "2a", 0, 0, 0], ["Sb", "4i", 0.2939, 0, 0.3333]], "relaxed_in": "r²SCAN", "starting_structure": "a calculated one from the Alexandria database"}, "ground_state": {"method": "r²SCAN", "program": "dft", "energy_above_hull_meV_per_atom": 75, "magnetic_order": "antiferromagnetic"}, "notes_on_the_results": {"notes": ["With 2% less and more volume (steps of 0.02 in ln V), and the shape and atoms relaxed, in the same magnetic order, the pressure changes by +2.09 and −1.91 GPa, which is a bulk modulus of 100 GPa. Each 1% of volume changes a by 0.37%, b by 0.33% and c by 0.37%, and the angles too.", "The integral of the spin density's size, which is 0.59 μB per atom, changes by −5.38% when squeezed and by +5.49% when stretched, so d ln m/d ln V is 2.72.", "The remaining notes are on the crystal's structure and ground state.", "In its magnetic order, a distortion strains the crystal by up to 0.2% and shifts atoms by up to 0.01 Å, which is averaged out in the structure that is given."]}, "run_times": {"this_property": ["r²SCAN relaxation in a fixed cell, 9 runs (22 atoms, 245 k-points, spin-polarised): from 1.9 min to 6.5 min (both of those: 4 steps) on 16 vCPUs, summing to 41 min."]}}